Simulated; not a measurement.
{"formula": "PrNi3", "space_group": "R-3m", "property": "relaxed structure and formation energy", "method": {"name": "r²SCAN", "program": "our DFT code", "known_error": "On magnetic metals in our tests, it missed measured formation enthalpies by 0.08 eV per atom and volumes by 2% on average. Its competing phases and elements may have used one too. Put on one zero, their energies agreed within 0.13 meV per atom in nine of ten, but about one magnetic run in fifty ended in another state."}, "notes": ["A learned potential took the relaxation's first steps, and DFT finished it. No distortion of lower symmetry was looked for, except any that an order of spins or orbitals brings, so the crystal may be unstable against one.", "The hull is built from a list of measured and predicted phases of these elements, in the same method. Most of those were relaxed by a learned potential and then loosely by DFT, which in a few left the potential's cell as it was.", "The states at the Fermi level are averaged over about 0.1 eV.", "A label such as Pr1 counts that element's sites, in the structure's order.", "The formation energy is relative to double hcp Pr and ferromagnetic fcc Ni.", "Pr is calculated as trivalent, with its 4f electrons held in the core, so their moment and levels are left out. Its PAW file is pslibrary's, regenerated with an added f projector that was set by agreement with VASP.", "Holding 4f in the core leaves false steps in formation energy from one lanthanide to the next. The energy above the hull mostly cancels these steps. A frozen 4f shell overstates the lanthanides' contraction. In our r²SCAN tests against measured cells, insulators' volumes were typically 2% too large with Pr or Nd and 1 to 2% too small with Dy to Tm, against 0.5% too large with Y, La or Lu."], "caution": "Some of these results are doubtful; see the notes after them.", "structure": {"cell": {"a": 5.025, "c": 24.666}, "sites": [["Pr", "3a", 0, 0, 0], ["Pr", "6c", 0, 0, 0.1385], ["Ni", "3b", 0, 0, 0.5], ["Ni", "6c", 0, 0, 0.3328], ["Ni", "18h", 0.1661, 0.8339, 0.413]], "relaxed_in": "r²SCAN", "before_relaxation": {"source": "a calculated one from the Materials Project", "space_group": "R-3m", "cell": {"a": 5.02, "c": 24.623}, "sites": [["Pr", "3a", 0, 0, 0], ["Pr", "6c", 0, 0, 0.1385], ["Ni", "3b", 0, 0, 0.5], ["Ni", "6c", 0, 0, 0.3328], ["Ni", "18h", 0.1662, 0.8338, 0.4132]]}}, "values": {"formation_energy_eV_per_atom": -0.229, "energy_above_hull_meV_per_atom": 6, "band_gap_eV": 0.0, "states_at_fermi_level_per_eV_per_atom": 0.75, "unenhanced_sommerfeld_coefficient_mJ_per_K2_per_mol_of_atoms": 1.77, "density_g_per_cm3": 8.78, "volume_Å3_per_atom": 14.98, "magnetic_order_without_4f_moments": "ferromagnetic", "kind_of_order_is_decided_in_this_method": false, "net_moment_without_4f_moments_μB_per_formula_unit": 0.53, "dimensions_of_bonding": 3, "is_polar": false, "nearest_neighbours_Å": {"Ni–Ni": 2.43, "Pr–Ni": 2.9}, "neighbours": {"Pr1": "18 Ni (6 at 2.90 and 12 at 3.19 Å) and 2 Pr at 3.42 Å", "Pr2": "12 Ni (6 at 2.90, 3 at 2.98 and 3 at 3.19 Å) and 4 Pr (3 at 3.22 and 1 at 3.42 Å)", "Ni1": "6 Ni at 2.59 Å and 6 Pr at 2.98 Å [icosahedron]", "Ni2": "9 Ni (3 at 2.43, 3 at 2.45 and 3 at 2.90 Å) and 3 Pr at 2.90 Å", "Ni3": "7 Ni at 2.43 to 2.59 Å and 5 Pr (2 at 2.90 and 3 at 3.19 Å) [icosahedron]"}, "lowest_mixture_of_other_formulas": [{"formula": "Pr2Ni7", "space_group": "R-3m", "share_of_atoms": 0.75, "formation_energy_eV_per_atom": -0.231, "structure_is_from": "the Materials Project"}, {"formula": "PrNi2", "space_group": "P6/mmm", "share_of_atoms": 0.25, "formation_energy_eV_per_atom": -0.248, "structure_is_from": "Alexandria"}], "energy_above_that_mixture_meV_per_atom": 6}, "measured": ["The measured magnetic order is ferromagnetic, at low temperature (quoted by Durán et al., Physical Review B, 2002). The calculation holds the 4f electrons of Pr in the core, and so leaves out their moments.", "The measured Curie temperature is about 20 K (quoted by Durán et al., Physical Review B, 2002). The calculation holds the 4f electrons of Pr in the core, and so leaves out their moments.", "A real order can be non-collinear, or repeat over a longer distance than any of the few arrangements that are calculated."], "notes_on_the_results": {"notes": ["Another structure of this formula, one built by analogy with a form of CeNi₃, in space group P6_3/mmc, lies 1 meV per atom above the crystal, which counts as a tie, and has nearly the same volume.", "The relaxed crystal is itself among the listed phases, one from the Materials Project, and the Materials Project or the COD lists a sample in its space group.", "The magnetic order is undecided, since the lowest states are too close to rank with confidence. DFT often gives a metal weak moments, outside its 4f shells, that the real one lacks, so this one's may not be real."]}, "run_times": {"relaxation_and_ground_state": ["The learned potential PET-OMat, first guess at the structure, which DFT may not use (12 atoms): 8 s on 4 vCPUs (AMD EPYC).", "Our DFT code, r²SCAN single point, 15 runs: from 5 s (12 atoms, 196 k-points, light settings) to 2.9 min (12 atoms, 196 k-points, spin-polarised, light settings) on 4 vCPUs, summing to 12 min.", "Our DFT code, r²SCAN single point, 6 runs (12 atoms, spin-polarised): from 11 s (500 k-points) to 21 s (196 k-points, light settings) on 16 vCPUs (AMD EPYC), summing to 92 s.", "Our DFT code, r²SCAN relaxation (12 atoms, 256 k-points, spin-polarised, 5 steps): 32 s on 4 vCPUs (Intel Xeon 6975P-C).", "Our DFT code, r²SCAN single point, 13 runs (spin-polarised, light settings): from 90 s to 36 min (both of those: 12 atoms, 196 k-points) on 4 vCPUs, summing to 2.0 h.", "Our DFT code, r²SCAN single point, 2 runs (12 atoms, 196 k-points, spin-polarised, light settings): 35 to 36 s each on 16 vCPUs (AMD EPYC).", "Our DFT code, r²SCAN single point with band energies (12 atoms, 512 k-points, bands at 150 k-points, spin-polarised): 1.7 min on 4 vCPUs (Intel Xeon Platinum 8375C).", "Together these used 9.5 vCPU-hours."]}}